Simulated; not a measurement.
{"formula": "HfMo2", "space_group": "Fd-3m", "property": "relaxed structure and ground state", "method": {"name": "SCAN", "program": "VASP 6.6.1", "in_general": "The crystal is relaxed with density functional theory in VASP, a plane-wave PAW code, using SCAN, a meta-GGA functional, with spin. DFT starts from a learned potential's guess (PET-MAD or PET-OMat) where that lies near the starting structure, and from the starting structure too where the guess goes far. A few collinear magnetic orders are tried wherever a moment survives, and the relaxation keeps the starting symmetry unless such an order lowers it. All this is at 0 K, for perfectly ordered crystals, without zero-point energy, spin–orbit coupling, a Hubbard U or long-range dispersion forces. VASP gives the energies, forces and stresses, and our own optimiser moves the atoms and the cell, with the stress corrected for the finite cutoff."}, "structure": {"origin_choice": 2, "cell": {"a": 7.51}, "sites": [["Hf", "8a", 0.125, 0.125, 0.125], ["Mo", "16d", 0.5, 0.5, 0.5]], "relaxed_in": "SCAN", "starting_structure": "a measured one from the Crystallography Open Database", "before_relaxation": {"space_group": "Fd-3m", "origin_choice": 2, "cell": {"a": 7.545}, "sites": [["Hf", "8a", 0.125, 0.125, 0.125], ["Mo", "16d", 0.5, 0.5, 0.5]]}}, "values": {"volume_Å3_per_atom": 17.65, "density_g_per_cm3": 11.62, "formation_energy_eV_per_atom": -0.143, "band_gap_eV": 0.0, "magnetic_order": "none"}, "measured": ["Measured at an unlisted temperature: a = 7.545 Å (Rapp, Journal of the Less-Common Metals 21, 27, 1970; COD 1522747). The relaxed volume is 1.4% smaller."], "notes_on_the_results": {"notes": ["Relaxed HfMo₂: space group Fd-3m, 6 atoms in the primitive cell, 17.65 Å³ per atom, 11.62 g/cm³", "Neighbours: Hf has 12 Mo at 3.11 Å and 4 Hf at 3.25 Å. Mo has 6 Mo at 2.66 Å and 6 Hf at 3.11 Å [icosahedron].", "Formation energy: −0.143 eV per atom, from hcp Hf (space group P6_3/mmc) and bcc Mo (space group Im-3m).", "Magnetism: no moments. No lower state came from starting with parallel spins.", "Band gap (SCAN): none, so it is a metal. The density of states at the Fermi level, averaged over about 0.1 eV, is 0.48 per eV per atom."]}, "run_times": {"this_calculation": ["VASP, SCAN single point, 4 runs (6 atoms): from 67 s (6×6×6 k-mesh, light settings) to 3.6 min (6×6×6 k-mesh, spin-polarised, light settings) on 4 vCPUs (AMD EPYC), summing to 8.7 min.", "The learned potential PET-OMat, finite-difference Hessian to precondition DFT's relaxation (6 atoms): 11 s on 4 vCPUs (AMD EPYC).", "VASP, SCAN relaxation (6 atoms, 6×6×6 k-mesh, 3 steps): 3.9 min on 4 vCPUs (AMD EPYC).", "VASP, SCAN single point with band energies (6 atoms, 432 k-points, bands at 45 k-points): 4.0 min on 4 vCPUs (AMD EPYC).", "Together these used 67 vCPU-minutes."]}}